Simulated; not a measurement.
{"series": "Scattering at the faces of Al (fcc), with one adsorbed O in the cell", "what_changes": "the face", "about": "These values are gathered from the members' own records, and the series may have further members that aren't given here. A pair of members is compared in the methods that have both. The methods disagree on it if two put it in opposite orders, each by more than any stated margin, and it's otherwise too close to tell if one is within that margin. Signs are counted likewise. A percentage is null where the mean size is within the margin. Agreement between methods doesn't show that they're right.", "quantities": [{"quantity": "the defect's cross-section, in Å²", "methods_and_checks": ["Plane-wave PAW DFT in the DFT code gave the probabilities with which the face reflects each Bloch state at the Fermi level of a half-infinite crystal into each other one. Boltzmann's equation then gave what that costs a current along the face, with the crystal's own band velocities and one mean free path for all states. Nothing is fitted. Structures were relaxed in r²SCAN (with rVV10 under a sheet), in cells about 1 nm wide, but for steps and ordered layers. A learned potential first relaxed any defects and roughness, and annealed or melted any cover that was laid at random, which may have ordered. All methods share those structures. Faces and their endings were chosen by their geometry, and not by their energies. drift_lost is 0 for a face that keeps every electron's velocity along it, and 1 for a diffuse one, and it passes 1 where electrons are turned back. One minus it is the specularity that gives a thick film the same resistivity under Fuchs' boundary condition on this crystal's own Fermi surface. That isn't the one that the free-electron formula would fit, nor the share that keeps its wavevector. The added resistivity times the thickness is for one such face on a film that is much thicker than the mean free path, and doesn't depend on that path. Both are means over the current's directions in the face, unless one is named. A point defect's cross-section is the rise in drift_lost over the flat bare face's, times the area for each defect. The atoms are frozen. Left out are roughness on scales beyond the cell, any conduction by surface states or by a covering layer itself, collisions while an electron lingers at the face, and a thin film's own quantised bands. This method missed its lab check. The main method differed from 14 measured rises in resistivity of thin single-crystal films, of 6 elemental metals, by a factor of 1.8 on average (all too low), with a guessed roughness or cover and the other face diffuse. In the one magnet it was over fourfold too low. It differed from 12 measured effects of covering or roughening a face by a factor of 2.0 on average, and on differences between one metal's covers did hardly better than predicting none. Nearly all of those measurements are from one laboratory. No compound has a firm check. Earlier calculations of scattering at faces missed too. For adsorbates in eight small cells, a cutoff of 570 eV, a thicker slab and a denser self-consistent mesh each moved drift_lost by at most 1.5%, four times the summed k-points by at most 3% (but one bare face's by 7%), and a deeper and finer relaxation by at most 6%. Cells 1.5 times as wide moved it by at most 3% for four rough faces and by +13% for an oxidised one, and raised four lone adsorbates' cross-sections by 0 to 23%. A smearing of 0.2 eV can itself change a face's reflections. Quantum wave packets, in tight-binding models fitted to DFT, were run on wide unrelaxed films 4 to 10 nm thick, with a lifetime of 15 fs. Their rise over the bulk's resistivity was the following multiple of this model's for the same finite film: 1.07 to 1.4 for rough Cu(111) and Cu(100), 1.4 to 1.6 for rough Rh(111), 1.6 to 2.4 for rough Mo(100), 0.8 to 0.9 for flat Cu(111), 1.2 to 1.3 for flat Rh(111), and 1.6 to 1.9 for flat Mo(100). On flat Cu(100) they gave a rise of 2 to 4%, where this model gives under 0.5%."], "members": [{"member": "Al(111)", "note": "It has one in each 111 Å².", "r²SCAN": 16.9, "PBEsol": 14.8, "LAK": 17.9}, {"member": "Al(100)", "note": "It has one in each 128 Å².", "r²SCAN": 27.4, "PBEsol": 26.7, "LAK": 29.4}], "agreement": {"margin": 1.5, "all methods": {"on_each_member's_sign": {"agree": 2, "disagree": 0}, "on_each_pair's_order": {"agree": 1, "disagree": 0}}, "PBEsol against r²SCAN": {"on_each_member's_sign": {"agree": 2, "disagree": 0}, "on_each_pair's_order": {"agree": 1, "disagree": 0}, "mean_difference": -1.4, "mean_absolute_difference_as_percent_of_the_mean_size": 6.3, "mean_absolute_difference_in_changes_between_members_as_percent_of_their_mean_size": 13.3}, "LAK against r²SCAN": {"on_each_member's_sign": {"agree": 2, "disagree": 0}, "on_each_pair's_order": {"agree": 1, "disagree": 0}, "mean_difference": 1.5, "mean_absolute_difference_as_percent_of_the_mean_size": 6.8, "mean_absolute_difference_in_changes_between_members_as_percent_of_their_mean_size": 9.5}}}, {"quantity": "the rise in resistivity times thickness for one defect on each nm², in µΩ cm nm", "methods_and_checks": ["Plane-wave PAW DFT in the DFT code gave the probabilities with which the face reflects each Bloch state at the Fermi level of a half-infinite crystal into each other one. Boltzmann's equation then gave what that costs a current along the face, with the crystal's own band velocities and one mean free path for all states. Nothing is fitted. Structures were relaxed in r²SCAN (with rVV10 under a sheet), in cells about 1 nm wide, but for steps and ordered layers. A learned potential first relaxed any defects and roughness, and annealed or melted any cover that was laid at random, which may have ordered. All methods share those structures. Faces and their endings were chosen by their geometry, and not by their energies. drift_lost is 0 for a face that keeps every electron's velocity along it, and 1 for a diffuse one, and it passes 1 where electrons are turned back. One minus it is the specularity that gives a thick film the same resistivity under Fuchs' boundary condition on this crystal's own Fermi surface. That isn't the one that the free-electron formula would fit, nor the share that keeps its wavevector. The added resistivity times the thickness is for one such face on a film that is much thicker than the mean free path, and doesn't depend on that path. Both are means over the current's directions in the face, unless one is named. A point defect's cross-section is the rise in drift_lost over the flat bare face's, times the area for each defect. The atoms are frozen. Left out are roughness on scales beyond the cell, any conduction by surface states or by a covering layer itself, collisions while an electron lingers at the face, and a thin film's own quantised bands. This method missed its lab check. The main method differed from 14 measured rises in resistivity of thin single-crystal films, of 6 elemental metals, by a factor of 1.8 on average (all too low), with a guessed roughness or cover and the other face diffuse. In the one magnet it was over fourfold too low. It differed from 12 measured effects of covering or roughening a face by a factor of 2.0 on average, and on differences between one metal's covers did hardly better than predicting none. Nearly all of those measurements are from one laboratory. No compound has a firm check. Earlier calculations of scattering at faces missed too. For adsorbates in eight small cells, a cutoff of 570 eV, a thicker slab and a denser self-consistent mesh each moved drift_lost by at most 1.5%, four times the summed k-points by at most 3% (but one bare face's by 7%), and a deeper and finer relaxation by at most 6%. Cells 1.5 times as wide moved it by at most 3% for four rough faces and by +13% for an oxidised one, and raised four lone adsorbates' cross-sections by 0 to 23%. A smearing of 0.2 eV can itself change a face's reflections. Quantum wave packets, in tight-binding models fitted to DFT, were run on wide unrelaxed films 4 to 10 nm thick, with a lifetime of 15 fs. Their rise over the bulk's resistivity was the following multiple of this model's for the same finite film: 1.07 to 1.4 for rough Cu(111) and Cu(100), 1.4 to 1.6 for rough Rh(111), 1.6 to 2.4 for rough Mo(100), 0.8 to 0.9 for flat Cu(111), 1.2 to 1.3 for flat Rh(111), and 1.6 to 1.9 for flat Mo(100). On flat Cu(100) they gave a rise of 2 to 4%, where this model gives under 0.5%."], "members": [{"member": "Al(111)", "note": "It has one in each 111 Å².", "r²SCAN": 1.6, "PBEsol": 1.32, "LAK": 1.73}, {"member": "Al(100)", "note": "It has one in each 128 Å².", "r²SCAN": 3.1, "PBEsol": 2.83, "LAK": 3.4}], "agreement": {"margin": 0.2, "all methods": {"on_each_member's_sign": {"agree": 2, "disagree": 0}, "on_each_pair's_order": {"agree": 1, "disagree": 0}}, "PBEsol against r²SCAN": {"on_each_member's_sign": {"agree": 2, "disagree": 0}, "on_each_pair's_order": {"agree": 1, "disagree": 0}, "mean_difference": -0.275, "mean_absolute_difference_as_percent_of_the_mean_size": 11.7, "mean_absolute_difference_in_changes_between_members_as_percent_of_their_mean_size": 0.7}, "LAK against r²SCAN": {"on_each_member's_sign": {"agree": 2, "disagree": 0}, "on_each_pair's_order": {"agree": 1, "disagree": 0}, "mean_difference": 0.215, "mean_absolute_difference_as_percent_of_the_mean_size": 9.1, "mean_absolute_difference_in_changes_between_members_as_percent_of_their_mean_size": 11.3}}}]}